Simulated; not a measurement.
{"material": "amorphous Sc₀.₅Zr₀.₅O₁.₅N₀.₁₇ on GaN", "family": "amorphous insulators on GaN and silicon carbide", "design": {"channel": "GaN", "host": "Sc", "guest": "Zr", "share": 0.5, "nitrogen": 0.1}, "what": "one cell of amorphous Sc₀.₅Zr₀.₅O₁.₅N₀.₁₇", "formula": "Sc19Zr19N7O56", "method": "Quenched from the melt with the learned potential PET-MAD, which also gave the vibrations, and relaxed with its cell in r²SCAN (our DFT code). The gap with vibrations is from one snapshot, so its difference from the gap at rest is noisy. A gap is at Γ. It passes over one filled level for every 20 anions, and up to as many empty ones that are spread over fewer than ten atoms. The optical permittivity is from r²SCAN in VASP.", "check_against_measurements": {"summary": "Barriers for holes were compared with 18 photoemission values from three groups, mostly of simple oxides on GaN. A change of insulator within one group's values was 0.63 eV off, against 1.03 eV for predicting no change, but among the metal oxides alone it was hardly better than predicting no change. Barriers for electrons failed the same check (1.6 eV off, no better than no change), and oxynitrides, the interface's own dipole and the other properties are unchecked.", "properties": {"barrier for holes": {"bar": "missed, with an error in a change of 0.63 eV, where 0.5 was allowed and predicting no change gives 1.03", "least_change_taken_as_resolved": "0.65 eV"}}, "failed": {"barrier for electrons": "an error in a change of 1.63 eV, against a bar of 0.50 and 1.60 for predicting no change"}}, "known_limit": "Against 12 measured cases on GaN and SiC, ten of this method's conduction edges were within about 0.8 eV, as often high as low. MgO's was about 3 eV too low, and that of an oxide of Al and Ti 1.5 eV too high. So a change in the barrier for electrons between insulators was no better than predicting none.", "caveats": ["By our own rule, a cell is partly crystallised if its cations' strongest Bragg peak is over half a perfect crystal's. Glassy ones have 0.15 to 0.4 of it, and some lie between.", "The hybrid's gaps of these glasses can miss those of real films by about 2 eV either way. Silica's is 9.9 eV against a measured 8.9 (Afanas'ev and Stesmans, 2000), and MgO's barriers on GaN are 2.3 eV for holes and 0.1 for electrons, against a measured 1.2 and 2.8 (Supardan and colleagues, 2019)."], "quench_ps": 13.8, "partly_crystallised": false, "density_g_cm3": 4.448, "optical_permittivity_zz": 4.68, "gap_ev": {"r2scan": 3.682, "hse06": 4.578, "dielectric_dependent_pbe0": 5.03, "dielectric_dependent_pbe0_with_vibrations": 4.92}, "cations": {"Sc": {"anions_around": 5.842, "median_bond_angstrom": 2.098}, "Zr": {"anions_around": 5.947, "median_bond_angstrom": 2.128}}, "largest_force_left_ev_angstrom": 0.035, "structure_from_learned_potential": {"lattice_angstrom": [[11.022, 0.0, 0.0], [0.0, 11.022, 0.0], [0.0, 0.0, 11.022]], "sites_fractional": [["O", 0.0448, 0.9902, 0.1855], ["O", 0.2274, 0.4354, 0.4003], ["O", 0.2531, 0.9344, 0.4852], ["O", 0.549, 0.8737, 0.3172], ["Zr", 0.3363, 0.0946, 0.4795], ["O", 0.639, 0.5574, 0.9565], ["O", 0.2563, 0.8811, 0.2091], ["O", 0.7549, 0.9909, 0.7828], ["N", 0.2748, 0.1658, 0.3133], ["Sc", 0.3148, 0.8163, 0.6088], ["Sc", 0.4179, 0.2738, 0.7581], ["O", 0.4577, 0.1432, 0.6272], ["O", 0.7537, 0.7452, 0.9607], ["Sc", 0.9121, 0.3399, 0.8733], ["O", 0.6964, 0.1033, 0.5814], ["O", 0.297, 0.9685, 0.9888], ["Sc", 0.3293, 0.7915, 0.0618], ["O", 0.5311, 0.1515, 0.8541], ["O", 0.5338, 0.8556, 0.0628], ["O", 0.0138, 0.9891, 0.9101], ["Zr", 0.1292, 0.2999, 0.6976], ["Zr", 0.7703, 0.6063, 0.1051], ["Zr", 0.5884, 0.7169, 0.5839], ["Sc", 0.4744, 0.038, 0.9914], ["O", 0.9675, 0.2046, 0.7447], ["Sc", 0.8745, 0.0648, 0.6571], ["Zr", 0.08, 0.7885, 0.216], ["Zr", 0.1835, 0.0301, 0.8583], ["O", 0.9164, 0.5964, 0.4354], ["O", 0.6565, 0.687, 0.7456], ["Zr", 0.5829, 0.0299, 0.7257], ["N", 0.6569, 0.6208, 0.4447], ["O", 0.1526, 0.7202, 0.5691], ["Zr", 0.2251, 0.0588, 0.1673], ["Sc", 0.4853, 0.5184, 0.051], ["O", 0.8191, 0.4661, 0.2303], ["Sc", 0.0708, 0.908, 0.5257], ["Sc", 0.9289, 0.0329, 0.3319], ["Zr", 0.0605, 0.5884, 0.9911], ["Zr", 0.686, 0.9423, 0.1764], ["O", 0.3921, 0.3879, 0.1551], ["Sc", 0.8043, 0.5956, 0.8239], ["N", 0.0348, 0.3961, 0.5469], ["O", 0.5104, 0.3802, 0.6353], ["Zr", 0.8133, 0.7543, 0.3984], ["Zr", 0.8666, 0.4642, 0.5685], ["Sc", 0.2813, 0.5243, 0.2441], ["Zr", 0.3283, 0.5581, 0.7912], ["N", 0.2499, 0.202, 0.8248], ["O", 0.7221, 0.8361, 0.5415], ["O", 0.9594, 0.6701, 0.1318], ["O", 0.8054, 0.9574, 0.0332], ["O", 0.409, 0.6513, 0.6499], ["O", 0.1623, 0.7347, 0.0446], ["O", 0.0899, 0.3887, 0.8763], ["O", 0.3813, 0.4129, 0.9011], ["N", 0.6033, 0.5658, 0.1901], ["O", 0.9811, 0.2328, 0.3021], ["O", 0.8858, 0.5058, 0.9711], ["O", 0.744, 0.3578, 0.4733], ["Zr", 0.1243, 0.2805, 0.4132], ["Sc", 0.6167, 0.9721, 0.4507], ["O", 0.8761, 0.2522, 0.0277], ["O", 0.515, 0.1271, 0.3985], ["Zr", 0.4713, 0.2283, 0.2344], ["O", 0.9771, 0.066, 0.5031], ["O", 0.4003, 0.6081, 0.3974], ["Zr", 0.5804, 0.7508, 0.9092], ["O", 0.4938, 0.8927, 0.5825], ["O", 0.8137, 0.1009, 0.2015], ["O", 0.3628, 0.1724, 0.0788], ["O", 0.9655, 0.8935, 0.68], ["O", 0.5082, 0.9063, 0.8353], ["O", 0.2792, 0.4251, 0.6711], ["O", 0.4956, 0.3648, 0.394], ["O", 0.3844, 0.6468, 0.1567], ["O", 0.416, 0.6638, 0.9258], ["O", 0.7659, 0.9509, 0.3498], ["O", 0.7504, 0.7586, 0.2214], ["Sc", 0.5128, 0.6994, 0.2858], ["Sc", 0.8654, 0.879, 0.882], ["O", 0.1529, 0.6445, 0.2999], ["O", 0.1686, 0.6208, 0.8246], ["O", 0.9585, 0.7159, 0.8791], ["N", 0.9858, 0.8422, 0.3754], ["Sc", 0.0441, 0.7274, 0.7235], ["O", 0.1712, 0.4661, 0.0895], ["Sc", 0.0963, 0.5809, 0.4583], ["Sc", 0.5919, 0.2578, 0.5257], ["Zr", 0.241, 0.3121, 0.9989], ["Sc", 0.9441, 0.0788, 0.0541], ["N", 0.2042, 0.1971, 0.5572], ["O", 0.8111, 0.4227, 0.7457], ["O", 0.221, 0.9013, 0.7358], ["O", 0.5616, 0.0801, 0.1465], ["Sc", 0.392, 0.4689, 0.5131], ["O", 0.6478, 0.2953, 0.2252], ["O", 0.1274, 0.1662, 0.0438], ["Zr", 0.8319, 0.2846, 0.2001], ["Zr", 0.6527, 0.4633, 0.3342], ["O", 0.9091, 0.6204, 0.6699]]}, "structure_after_r2scan": {"lattice_angstrom": [[10.933, -0.036, -0.04], [-0.036, 10.848, -0.113], [-0.04, -0.113, 11.274]], "sites_fractional": [["O", 0.0435, 0.9881, 0.1841], ["O", 0.224, 0.4359, 0.4018], ["O", 0.2556, 0.9307, 0.4881], ["O", 0.5477, 0.8793, 0.3135], ["Zr", 0.3383, 0.0936, 0.4785], ["O", 0.6351, 0.5559, 0.961], ["O", 0.2576, 0.8822, 0.2074], ["O", 0.757, 0.9908, 0.7782], ["N", 0.2743, 0.1638, 0.315], ["Sc", 0.3157, 0.8121, 0.6088], ["Sc", 0.4179, 0.2749, 0.7567], ["O", 0.4575, 0.1418, 0.6279], ["O", 0.7557, 0.7418, 0.962], ["Sc", 0.9106, 0.3335, 0.8744], ["O", 0.6961, 0.1057, 0.5836], ["O", 0.2981, 0.9671, 0.988], ["Sc", 0.3318, 0.7914, 0.0626], ["O", 0.5321, 0.1555, 0.8532], ["O", 0.5342, 0.8588, 0.0589], ["O", 0.0124, 0.9826, 0.9137], ["Zr", 0.1292, 0.2967, 0.6981], ["Zr", 0.7689, 0.6057, 0.1028], ["Zr", 0.5962, 0.7214, 0.589], ["Sc", 0.4768, 0.042, 0.9898], ["O", 0.9698, 0.1984, 0.7455], ["Sc", 0.8746, 0.0613, 0.652], ["Zr", 0.0798, 0.7869, 0.2117], ["Zr", 0.182, 0.0248, 0.8596], ["O", 0.9098, 0.5945, 0.4404], ["O", 0.6586, 0.6865, 0.7496], ["Zr", 0.5833, 0.0318, 0.7264], ["N", 0.6466, 0.6295, 0.4401], ["O", 0.1504, 0.718, 0.568], ["Zr", 0.225, 0.0595, 0.1647], ["Sc", 0.4822, 0.5188, 0.0559], ["O", 0.8213, 0.4696, 0.2291], ["Sc", 0.0726, 0.9075, 0.5227], ["Sc", 0.9309, 0.0345, 0.331], ["Zr", 0.0612, 0.5861, 0.9849], ["Zr", 0.6846, 0.9447, 0.1774], ["O", 0.3934, 0.3895, 0.1606], ["Sc", 0.8052, 0.593, 0.8244], ["N", 0.0366, 0.3933, 0.5506], ["O", 0.5099, 0.3838, 0.6356], ["Zr", 0.8129, 0.7564, 0.3947], ["Zr", 0.8682, 0.4625, 0.5743], ["Sc", 0.2802, 0.5232, 0.2468], ["Zr", 0.3318, 0.5582, 0.7918], ["N", 0.2493, 0.1987, 0.824], ["O", 0.7308, 0.8391, 0.5406], ["O", 0.959, 0.6698, 0.1245], ["O", 0.7955, 0.9614, 0.0275], ["O", 0.4113, 0.6482, 0.6487], ["O", 0.1632, 0.7335, 0.0436], ["O", 0.0876, 0.3898, 0.8752], ["O", 0.3812, 0.4122, 0.9027], ["N", 0.6028, 0.5657, 0.1927], ["O", 0.9815, 0.2341, 0.3013], ["O", 0.8834, 0.5024, 0.9686], ["O", 0.7433, 0.3619, 0.4746], ["Zr", 0.1231, 0.2778, 0.418], ["Sc", 0.6181, 0.9746, 0.451], ["O", 0.8761, 0.2504, 0.0288], ["O", 0.5166, 0.1298, 0.401], ["Zr", 0.4702, 0.2303, 0.2378], ["O", 0.9793, 0.0691, 0.5001], ["O", 0.3893, 0.6109, 0.3968], ["Zr", 0.5805, 0.7501, 0.9108], ["O", 0.4979, 0.8903, 0.5818], ["O", 0.815, 0.098, 0.2001], ["O", 0.3617, 0.1743, 0.0809], ["O", 0.972, 0.8967, 0.6755], ["O", 0.5112, 0.9064, 0.8337], ["O", 0.2806, 0.4216, 0.6758], ["O", 0.4964, 0.37, 0.3965], ["O", 0.3828, 0.6478, 0.1601], ["O", 0.4143, 0.6647, 0.9295], ["O", 0.7652, 0.9553, 0.3511], ["O", 0.753, 0.7611, 0.2199], ["Sc", 0.509, 0.7004, 0.293], ["Sc", 0.8606, 0.8793, 0.882], ["O", 0.1459, 0.6406, 0.2961], ["O", 0.1714, 0.6217, 0.8223], ["O", 0.9589, 0.7148, 0.8752], ["N", 0.9873, 0.8415, 0.3721], ["Sc", 0.0468, 0.7296, 0.7237], ["O", 0.1722, 0.4661, 0.0856], ["Sc", 0.0924, 0.583, 0.4526], ["Sc", 0.5927, 0.2623, 0.527], ["Zr", 0.2397, 0.311, 0.996], ["Sc", 0.9427, 0.0756, 0.0552], ["N", 0.2078, 0.1967, 0.5575], ["O", 0.8134, 0.4172, 0.7456], ["O", 0.2234, 0.8938, 0.7381], ["O", 0.559, 0.0827, 0.1476], ["Sc", 0.3896, 0.4734, 0.5136], ["O", 0.6501, 0.2943, 0.231], ["O", 0.1263, 0.1643, 0.0414], ["Zr", 0.8337, 0.2855, 0.1983], ["Zr", 0.657, 0.4665, 0.3337], ["O", 0.9051, 0.6222, 0.672]]}, "run_times": ["r²SCAN and HSE06 on the channel's crystal in our DFT code (4 atoms): 11 s on 16 vCPUs (Intel Xeon).", "melt, quench and vibrations of the glass with PET-MAD, 6 runs (101 atoms): 1,483 to 1,825 s each on 4 vCPUs (AMD EPYC, Intel Xeon).", "r²SCAN relaxation of the glass in our DFT code, 6 runs (101 atoms): 149 to 513 s each on 16 vCPUs (AMD EPYC, Intel Xeon).", "levels of the glass in our DFT code, once with HSE06 and twice with dielectric-dependent PBE0, 6 runs (101 atoms): 210 to 530 s each on 16 vCPUs (AMD EPYC, Intel Xeon).", "melt and quench of the insulator on the channel with PET-MAD, 10 runs (283 atoms): 1,057 to 1,893 s each on 16 vCPUs (AMD EPYC, Intel Xeon).", "r²SCAN relaxation of the stack in our DFT code, 10 runs (373 atoms): 391 to 630 s each on 16 vCPUs (AMD EPYC, Intel Xeon)."]}